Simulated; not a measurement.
{"formula": "In2(CN2)3", "space_group": "R-3c", "property": "surface energy and band edges", "of": {"face": "(1 0 -1 1)", "termination": "CN2, with InN at 0.55 Å beneath it as cut"}, "method": {"name": "r²SCAN on a slab, with HSE06 for the band edges that are marked so", "program": "dft", "known_error": "In our tests on ten faces, ionisation energies were on average 0.4 eV off in HSE06 and 0.8 in r²SCAN, and up to 1.1 and 1.7 too low (MgO), and seven faces' affinities 0.3 and 0.4 eV off on average, and up to 0.9 and 1.2; the surface energy is untested."}, "notes": ["The band edges are the crystal's own, and leave out the face's states in the gap.", "The cut breaks 10.0 In–N (2.21 to 2.27 Å) bonds per nm², for the two new faces together.", "The slab is bare and stoichiometric. A learned potential (PET-OMat) chose its cut and starting positions, from which r²SCAN relaxed it, with its middle held. A reconstruction may have been missed.", "The remaining notes are on the crystal's structure and ground state.", "The gap in r²SCAN is typically 20 to 30% too narrow, by our tests."], "structure": {"cell": {"a": 6.094, "c": 28.914}, "sites": [["In", "12c", 0, 0, 0.1638], ["C", "18e", 0.303, 0, 0.25], ["N", "36f", 0.0047, 0.3987, 0.9574]], "relaxed_in": "r²SCAN", "starting_structure": "a calculated one from the Alexandria database", "slab": {"atoms": 66, "thickness_A": 15.6, "surface_cell": {"a": 6.09, "b": 10.26, "gamma": 107.3}}}, "values": {"surface_energy_J_per_m2": 0.67, "ionisation_energy_eV": 7.17, "electron_affinity_eV": 4.54, "ionisation_energy_hse06_eV": 7.7, "electron_affinity_hse06_eV": 4.34, "gap_at_face_eV": 1.95, "filled_surface_states_above_valence_top_eV": 0.69, "tensile_surface_stress_averaged_over_directions_N_per_m": 0.7, "outer_atoms_move_out_from_slab_middle_A": {"N": {"least": -0.19, "greatest": 0.33}, "C": 0.01}}, "ground_state": {"method": "r²SCAN", "program": "dft", "energy_above_hull_meV_per_atom": 0, "magnetic_order": "none"}, "run_times": {"this_property": ["The learned potential PET-OMat, first guess at the structure, which DFT may not use (22 atoms): 11 s on 4 vCPUs (Intel Xeon).", "The learned potential PET-OMat, screening and relaxations of candidate slabs, 4 runs: from 2.9 min (at most 128 atoms, 1 face) to 9.6 min (at most 128 atoms, 12 faces) on 16 vCPUs, summing to 20 min.", "r²SCAN relaxation in a fixed cell, 6 runs (cell with vacuum): from 16 s (66 atoms, 6 k-points, 8 steps) to 59 s (132 atoms, 4 k-points, 5 steps) on 16 vCPUs, summing to 3.5 min.", "r²SCAN single point, 8 runs (cell with vacuum): from 10 s (44 atoms, 8 k-points) to 60 s (110 atoms, 8 k-points) on 16 vCPUs, summing to 3.5 min.", "r²SCAN single point, 4 runs: from 13 s (22 atoms, 32 k-points) to 32 s (44 atoms, 4 k-points, cell with vacuum) on 4 vCPUs (Intel Xeon), summing to 78 s.", "r²SCAN single point with band energies, 3 runs (cell with vacuum): from 39 s (66 atoms, 8 k-points, bands at 17 k-points) to 2.1 min (110 atoms, 8 k-points, bands at 14 k-points) on 16 vCPUs (Intel Xeon), summing to 4.7 min.", "r²SCAN single point with band energies, 2 runs (22 atoms, bands at 1 k-point): 9 s (25 k-points) and 11 s (32 k-points) on 4 vCPUs (Intel Xeon).", "HSE06 single point with band energies (22 atoms, 32 k-points, bands at 1 k-point): 23 s on 16 vCPUs (AMD EPYC).", "HSE06 single point, 3 runs (4 k-points, cell with vacuum): from 34 s (44 atoms) to 4.0 min (88 atoms) on 16 vCPUs, summing to 5.3 min.", "Together these used 10 vCPU-hours.", "These runs were for 3 cuts of its faces together."]}}